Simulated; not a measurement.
{"formula": "BaPb(SO4)2", "space_group": "Pmc2_1", "property": "spin–orbit splittings at the band edges", "method": {"name": "r²SCAN with spin–orbit coupling", "program": "dft", "known_error": "In our tests on 11 semiconductors with no atom heavier than tellurium, r²SCAN's split-off energies were typically 5% under the measured ones (in Carrier and Wei, arXiv:cond-mat/0403409), while its gaps are usually too narrow, and its spin splittings have had only one test against measurement (Sakano et al., arXiv:1205.3005)."}, "notes": ["The bands, and so the gap, were made self-consistent with spin–orbit coupling, with no atom moved.", "Coordinates of k are in the reciprocal axes of the conventional cell.", "The remaining notes are on the crystal's structure and ground state.", "The gap in r²SCAN is typically 20 to 30% too narrow, by our tests.", "With spin–orbit coupling a gap in r²SCAN is usually too narrow, so it needn't be nearer the real one than the gap without."], "structure": {"cell": {"a": 5.452, "b": 7.008, "c": 8.679}, "sites": [["Ba", "2a", 0, 0.0851, 0], ["Pb", "2b", 0.5, 0.4048, 0.358], ["S", "2a", 0, 0.4327, 0.6076], ["S", "2b", 0.5, 0.0607, 0.7426], ["O", "2a", 0, 0.3182, 0.4638], ["O", "2a", 0, 0.3118, 0.7445], ["O", "2b", 0.5, 0.1391, 0.5854], ["O", "2b", 0.5, 0.2108, 0.8623], ["O", "4c", 0.2226, 0.4422, 0.1057], ["O", "4c", 0.2814, 0.0645, 0.264]], "relaxed_in": "r²SCAN", "starting_structure": "a calculated one from the Materials Project"}, "values": {"r²SCAN_gap_without_the_coupling_eV": 5.11, "r²SCAN_gap_with_the_coupling_eV": 4.36, "valence_top_at": "zone-boundary point k = (0.5, 0, 0)", "conduction_bottom_at": "near k = (0.5, 0.46, 0)", "valence_spin_splitting_meV": 0, "valence_spin_splitting_coefficient_α_eV_Å": "under 0.05", "conduction_spin_splitting_meV": 8, "conduction_spin_splitting_coefficient_α_eV_Å": 0.1}, "ground_state": {"method": "r²SCAN", "program": "dft", "energy_above_hull_meV_per_atom": 5, "magnetic_order": "none"}, "notes_on_the_results": {"notes": ["Without the coupling, neither edge is a threefold level that lies clear of the other bands, so no split-off energy is given.", "Spins at the valence edge: the band's two branches lie within 1 meV of each other. Near the zone-boundary point k = (0.5, 0, 0) they have no splitting that is linear in k, or one with a coefficient under 0.05 eV Å. The fit gives about 0.008, which is too small to be resolved here.", "Spins at the conduction edge: the band's two branches lie 7.6 meV apart. The edge lies 0.037 Å⁻¹ from the zone-boundary point k = (0.5, 0.5, 0), where time reversal makes them meet, and 1.7 meV lower than the band there. Near that point they part by 2αk, with a linear coefficient α of 0.10 eV Å along [0 1 0], 0.07 along [1 0 0], and next to nothing at right angles to both. The spins turn the opposite way to k as k goes round the point, in Dresselhaus's pattern. Their component along any one axis makes up at most 67% of their squared length, with each direction of k weighted by its splitting squared. Rashba's pattern makes up 3% of the spins' squared length, with the same weights."]}, "run_times": {"this_property": ["r²SCAN+SOC single point with band energies (24 atoms, 36 k-points, with a search for the band edges over many further k-points): 3.2 min on 16 vCPUs (Intel Xeon)."]}}